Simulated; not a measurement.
{"formula": "Na3Y3TcO8", "space_group": "R-3m", "property": "relaxed structure and formation energy", "method": {"name": "r²SCAN", "program": "dft", "known_error": "On oxides and halides in our tests, it missed measured formation enthalpies by 0.07 eV per atom and volumes by 1% on average. Its competing phases and elements may have used any of our builds. Put on one zero, their energies agreed within 0.13 meV per atom in nine of ten, but about one magnetic run in fifty ended in another state."}, "notes": ["A learned potential took the relaxation's first steps, and DFT finished it. No distortion of lower symmetry was looked for, except any that an order of spins or orbitals brings, so the crystal may be unstable against one.", "The hull is built from a list of measured and predicted phases of these elements, in the same method. Most of those were relaxed by a learned potential and then loosely by DFT, which in a few left the potential's cell as it was.", "In our tests the cohesive energies of 22 transition metals missed by 0.4 eV per atom on average, and a compound carries its elements' errors in proportion.", "The density takes Tc's mass number as 98.", "A label such as O1 counts that element's sites, in the structure's order.", "The formation energy is relative to bcc Na, hcp Y (ferromagnetic in r²SCAN, unlike the real metal; the moments lower that metal by about 40 meV per Y atom), hcp Tc and O₂ molecules.", "Our list of phases has no other structure of this formula, so none was compared.", "Technetium has no stable isotope, so this crystal is radioactive.", "Its gap is called direct or indirect in the zone of the magnetic cell, which is twice as large as the crystal's primitive cell and folds its bands.", "r²SCAN can choose the wrong magnetic order, or give one to a crystal that really has none."], "caution": "Some of these results are doubtful; see the notes after them.", "values": {"formation_energy_eV_per_atom": -2.771, "energy_above_hull_meV_per_atom": 59, "cohesive_energy_eV_per_atom": 5.74, "band_gap_eV": 2.14, "gap_is_direct": false, "least_direct_gap_eV": 2.33, "density_g_per_cm3": 4.44, "volume_Å3_per_atom": 14.01, "magnetic_order": "antiferromagnetic", "kind_of_order_is_decided_in_this_method": true, "net_moment_μB_per_formula_unit": 0.0, "dimensions_of_bonding": 3, "is_polar": false, "nearest_neighbours_Å": {"Tc–O": 2.06, "Y–O": 2.24, "Na–O": 2.47}, "neighbours": {"Na": "6 O (4 at 2.47 and 2 at 2.49 Å) [NaO₆ octahedron, angles 76 to 104°]", "Y": "6 O (2 at 2.24 and 4 at 2.29 Å) [YO₆ octahedron, angles 75 to 105°]", "Tc": "6 O at 2.06 Å [TcO₆ octahedron, angles 85 to 95°]", "O1": "3 Y at 2.24 Å and 3 Na at 2.49 Å", "O2": "1 Tc at 2.06 Å, 2 Y at 2.29 Å and 2 Na at 2.47 Å"}, "shortest_distances_of_other_pairs_Å": {"Na–Na": 3.33, "Y–Y": 3.33, "Y–Tc": 3.33, "Na–Y": 3.34, "Na–Tc": 3.34}, "lowest_mixture_of_other_formulas": [{"formula": "Na2TcO3", "space_group": "C2/m", "share_of_atoms": 0.4, "formation_energy_eV_per_atom": -1.815, "structure_is_by_analogy": true}, {"formula": "Y2O3", "space_group": "Ia-3", "share_of_atoms": 0.333, "formation_energy_eV_per_atom": -3.871, "structure_is_from": "the Materials Project"}, {"formula": "NaYO2", "space_group": "C2/c", "share_of_atoms": 0.267, "formation_energy_eV_per_atom": -3.053, "structure_is_from": "the Materials Project"}], "energy_above_that_mixture_meV_per_atom": 59}, "structure": {"cell": {"a": 6.666, "c": 16.382}, "sites": [["Na", "9d", 0.5, 0, 0.5], ["Y", "9e", 0.5, 0, 0], ["Tc", "3a", 0, 0, 0], ["O", "6c", 0, 0, 0.2628], ["O", "18h", 0.1518, 0.8482, 0.0665]], "relaxed_in": "r²SCAN", "before_relaxation": {"source": "a calculated one from the Alexandria database", "space_group": "R-3m", "cell": {"a": 6.721, "c": 16.691}, "sites": [["Na", "9d", 0.5, 0, 0.5], ["Y", "9e", 0.5, 0, 0], ["Tc", "3a", 0, 0, 0], ["O", "6c", 0, 0, 0.2632], ["O", "18h", 0.1523, 0.8477, 0.0663]]}}, "notes_on_the_results": {"notes": ["Through its 6 O, Na shares edges with 4 Na, 4 Y and 2 Tc, and corners with 6 Y. Through its 6 O, Y shares edges with 4 Na, 4 Y and 2 Tc, and corners with 6 Na. Through its 6 O, Tc shares edges with 6 Na and 6 Y.", "Without a U, the gap in r²SCAN of a compound with moments on an open d shell can be several times too narrow."]}, "run_times": {"relaxation_and_ground_state": ["The learned potential PET-MAD, first guess at the structure, which DFT may not use (15 atoms): 16 s on 4 vCPUs (AMD EPYC).", "r²SCAN single point, 6 runs: from 6 s (15 atoms, 3×3×3 k-mesh, light settings) to 18 s (30 atoms, 25 k-points, spin-polarised, light settings) on 4 vCPUs (Intel Xeon), summing to 80 s.", "r²SCAN single point, 4 runs (spin-polarised): from 8 s (15 atoms, 6×6×6 k-mesh) to 63 s (30 atoms, 108 k-points) on 16 vCPUs (Intel Xeon), summing to 1.8 min.", "r²SCAN relaxation (15 atoms, 50 k-points, spin-polarised, 6 steps): 10 s on 16 vCPUs (Intel Xeon).", "r²SCAN single point with band energies, 2 runs (30 atoms, 108 k-points, spin-polarised): 33 s (bands at 64 k-points) and 57 s (bands at 34 k-points) on 16 vCPUs.", "Together these used 61 vCPU-minutes."]}}